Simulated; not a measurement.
{"title": "The residual resistivity of CaSi2 (space group R-3m) with a long-range order of 0.75", "composition, at.%": {"Ca": 33.3, "Si": 66.7}, "the perfect crystal": "CaSi2 (space group R-3m), R-3m (166)", "series": ["The residual resistivity of CaSi2 (space group R-3m) as it loses its order", "The residual resistivity of silicides with a long-range order of about 0.75"], "method": "The Kubo–Greenwood formula, summed by our own script on the levels and velocities of plane-wave PAW DFT in VASP 6.6.1, in r²SCAN, PBEsol and LDA, all on structures that PBEsol relaxed at 400 eV on 2×2×2 k-points. Each method has one self-consistent run on each cell, on 8 other inequivalent k-points, at 400 eV, with a Gaussian smearing of 0.1 eV and the PBE PAW datasets Si and Ca_sv. The runs have no spin, and no moments were tried. A periodic cell conducts perfectly by itself, so each one's conductivity, as a mean over directions, was summed with an added scattering rate η of 0.1 to 0.5 eV (a Lorentzian's half width), and fitted to 1/(ρ + aη) + cη. The result is the cells' mean ρ, and the extrapolation is our own. The atoms are at rest, so it leaves out phonons, as well as grain boundaries, surfaces, spin–orbit coupling and localisation beyond the cell.", "structures found by": "Three supercells of different shapes each had 66 Ca and 132 Si sites. In each, 11 random atoms of each element swapped places. The long-range order is 1 less the shares of each element's sites that hold the other, so that 0 is random. Each cell was shaken and relaxed on the learned potential PET-MAD, and PBEsol then relaxed its atoms and its cell. The disorder is frozen in, and wasn't annealed. We didn't calculate whether the crystal would hold so much, or would hold it in this form, so a real film may instead have other defects, clusters or a second phase.", "our tests": "We compared about 680 of our results with about 3 defects for each 100 sites, in PBEsol, with the dilute limit by another method and program, which they needn't match exactly. In hosts with ample carriers, about 530 defects with no spin gave a median of 0.99 times that limit, with four fifths between 0.78 and 1.22 times, and all between 0.3 and 2.5. Another 70 weak scatterers, whose limit is under 5 µΩ·cm, gave 0.8 to 2.3 times, and 34 that were run with spin 0.2 to 1.9. In semimetals and other hosts with few carriers, 46 gave 0.1 to 3.3 times. That leaves out the cases that we call unresolved and ten whose guests lay in another place, and no larger amount was compared. The functionals share these errors, so their spread is no bound on them.", "lab check": "This method narrowly passed its lab check on crystals. r²SCAN (or PBEsol, for three with moments) was off by a factor of 1.32 on average, where our limit for passing is 1.35, against the measured residual resistivities of 21 crystals with 2 to 26% of vacancies or solutes. It gave 0.6 to 1.3 times the measured value, but 3.5 times for one nitride whose perfect crystal is unstable. It put in the right order all ten pairs that differ only in amount, and whose measured values differ by over 20%. None had interstitials or exchanged atoms, and none was of NiAl, TiN, Ru, Mo, Rh or Ir.", "doubts": ["Some of these results are doubtful; see the notes after them."], "results": {"r²SCAN": {"the residual resistivity, in µΩ·cm": 775, "the same from each cell alone, µΩ·cm": [1000, 604, 718], "the same from η of 0.2 to 0.6 eV, µΩ·cm": 732, "the same for the perfect crystal, which should give zero, µΩ·cm": 0.5, "states at the Fermi level, per eV and atom": 0.22, "the perfect crystal's states there": 0.15, "energy over the perfect crystal, eV per atom": 0.197}, "PBEsol": {"the residual resistivity, in µΩ·cm": 548, "the same from each cell alone, µΩ·cm": [643, 465, 537], "the same from η of 0.2 to 0.6 eV, µΩ·cm": 524, "the same for the perfect crystal, which should give zero, µΩ·cm": 0.7, "states at the Fermi level, per eV and atom": 0.28, "the perfect crystal's states there": 0.19, "energy over the perfect crystal, eV per atom": 0.166}, "LDA": {"the residual resistivity, in µΩ·cm": 556, "the same from each cell alone, µΩ·cm": [656, 471, 541], "the same from η of 0.2 to 0.6 eV, µΩ·cm": 530, "the same for the perfect crystal, which should give zero, µΩ·cm": 0.8, "states at the Fermi level, per eV and atom": 0.28, "the perfect crystal's states there": 0.18, "energy over the perfect crystal, eV per atom": 0.17}}, "the methods' range, as % of their mean": 36, "each element's rough share of the states at the Fermi level within the atoms' spheres, in r²SCAN, %": {"Ca": 42, "Si": 58}, "the relaxed cells, in PBEsol": {"density, g/cm³": 2.47, "the perfect crystal's density, g/cm³": 2.5, "swelling over the perfect crystal with as many sites, % by volume (unsure by 0.5 points or more)": 1.3, "the largest principal strain of any cell against the perfect crystal, at equal volumes, % (unsure by up to 2 points)": 2.6, "rms move of the atoms from their sites, Å": 0.7, "shortest and typical distance from an atom of the first element to the nearest of the second, Å": {"Ca–Ca": [2.99, 3.54], "Ca–Si": [2.65, 2.9], "Si–Si": [2.3, 2.38]}}, "the first cell": {"vectors, Å": [[7.843, -8.92, 10.179], [9.707, -7.705, -10.016], [11.669, 13.269, -0.026]], "atoms, Å": [["Si", 2.06, 0.94, -0.6], ["Si", 9.66, -7.67, 0.3], ["Si", 9.72, -7.87, -4.46], ["Si", 11.63, -6.75, -5.41], ["Si", 9.63, -5.43, -0.52], ["Si", 17.72, -14.55, 0.44], ["Si", 6.97, -7.18, 5.79], ["Si", 7.6, -2.0, 0.42], ["Si", 15.4, -11.39, 0.32], ["Si", 5.95, -3.46, 5.7], ["Si", 7.84, -2.24, 4.77], ["Si", 14.0, -8.28, -6.68], ["Si", 6.2, 1.41, -0.81], ["Si", 13.57, -7.75, 0.47], ["Si", 13.45, -7.89, -4.29], ["Si", 15.29, -6.73, -5.32], ["Si", 17.57, -12.26, -0.11], ["Si", 7.88, -4.36, 0.61], ["Si", 9.85, -3.52, -5.53], ["Si", 7.29, -1.45, -3.49], ["Si", 15.47, -9.03, -0.17], ["Si", 6.65, -0.79, -1.37], ["Si", 13.34, -10.46, 5.08], ["Si", 15.48, -9.14, 4.64], ["Si", 13.5, -5.48, -0.3], ["Si", 4.01, 2.07, 0.02], ["Si", 11.49, -6.44, 5.34], ["Si", 13.24, -4.98, 4.41], ["Si", 11.55, -2.05, -0.31], ["Si", 19.51, -11.2, 0.64], ["Si", 9.8, -3.02, 5.93], ["Si", 11.57, -1.79, 5.04], ["Si", 9.75, 1.14, -0.37], ["Si", 17.28, -7.8, 0.75], ["Si", 17.23, -7.76, -4.29], ["Si", 9.28, 1.44, 4.98], ["Si", 7.77, 4.31, -0.49], ["Si", 15.26, -4.4, 0.85], ["Si", 11.75, -4.5, 9.72], ["Si", 11.55, -4.35, 0.4], ["Si", 11.76, -4.49, -4.5], ["Si", 13.8, -3.45, -5.34], ["Si", 11.58, -0.55, -2.94], ["Si", 19.28, -8.93, 0.02], ["Si", 9.74, -0.95, 0.75], ["Si", 9.77, -1.32, -4.71], ["Si", 11.59, 0.14, -5.5], ["Si", 10.53, 3.61, -2.71], ["Si", 17.15, -5.55, -0.06], ["Si", 7.88, 2.26, 0.64], ["Si", 17.39, -5.6, 4.88], ["Si", 13.27, -2.64, 3.32], ["Si", 15.42, -2.24, -0.16], ["Si", 5.81, 5.59, 0.32], ["Si", 13.47, -3.0, 5.81], ["Si", 15.03, -1.59, 4.68], ["Si", 13.51, 1.0, -0.6], ["Si", 21.21, -7.71, 0.61], ["Si", 11.27, 0.47, 5.82], ["Si", 22.97, -3.01, -2.29], ["Si", 12.38, 2.24, 4.62], ["Si", 11.57, 4.3, -0.44], ["Si", 19.03, -4.31, 0.73], ["Si", 12.03, 4.65, 4.15], ["Si", 9.77, 7.75, -0.41], ["Si", 17.57, -1.28, 0.4], ["Si", 17.46, -1.38, -4.62], ["Si", 19.25, -0.03, -5.62], ["Si", 23.38, -8.61, 0.09], ["Si", 13.51, -1.08, 0.55], ["Si", 13.4, -1.2, -4.57], ["Si", 15.48, -0.15, -5.37], ["Si", 20.86, -5.47, -0.21], ["Si", 11.74, 2.12, 0.44], ["Si", 11.62, 2.37, -4.54], ["Si", 13.66, 3.32, -5.39], ["Si", 19.57, -2.36, -0.53], ["Si", 9.68, 5.5, 0.34], ["Si", 17.73, -3.51, 6.0], ["Si", 19.54, -2.32, 4.71], ["Si", 17.96, 1.98, 7.33], ["Si", 17.43, 0.99, -0.4], ["Si", 17.86, 1.07, 4.11], ["Si", 15.5, 4.49, -0.63], ["Si", 22.96, -5.06, 0.74], ["Si", 13.79, 3.94, 5.56], ["Si", 15.86, 4.45, 4.36], ["Si", 13.93, 7.87, -0.55], ["Si", 21.58, -1.26, 0.42], ["Si", 21.2, -1.06, -4.68], ["Si", 23.21, -0.07, -5.63], ["Si", 11.12, 11.18, -0.47], ["Si", 19.41, 2.07, 0.3], ["Si", 19.48, 2.13, -4.55], ["Si", 21.42, 3.23, -5.51], ["Si", 24.45, -3.97, -0.71], ["Si", 15.48, 2.18, 0.21], ["Si", 15.57, 2.12, -4.48], ["Si", 17.55, 3.18, -5.51], ["Si", 14.94, 7.11, -2.75], ["Si", 23.37, -2.7, 0.91], ["Si", 13.56, 5.6, 0.19], ["Si", 13.68, 5.62, -4.5], ["Si", 15.7, 6.58, -5.37], ["Si", 21.25, 0.9, -0.56], ["Si", 11.78, 8.93, 0.1], ["Si", 19.79, 0.04, 5.16], ["Si", 21.76, 1.08, 4.42], ["Si", 19.41, 4.33, -0.39], ["Si", 26.74, -4.31, 0.74], ["Si", 17.88, 3.22, 5.2], ["Si", 19.69, 4.48, 4.35], ["Si", 5.91, -5.43, -0.29], ["Si", 24.7, -2.12, 2.75], ["Si", 15.52, 6.68, 5.39], ["Si", 5.78, -5.56, 4.49], ["Si", 23.25, 1.98, 0.13], ["Si", 23.31, 2.08, -4.53], ["Si", 13.67, -10.16, -5.2], ["Si", 18.34, 4.97, -7.03], ["Si", 27.27, -2.17, -0.11], ["Si", 17.43, 5.51, 0.2], ["Si", 17.56, 5.41, -4.43], ["Si", 19.52, 6.43, -5.51], ["Si", 22.9, 0.7, 2.22], ["Si", 15.72, 9.11, 0.42], ["Si", 15.63, 8.82, -4.56], ["Si", 13.14, -12.55, 3.63], ["Si", 11.6, -8.93, -0.27], ["Si", 1.73, -1.39, -0.16], ["Si", 9.91, -9.94, 5.36], ["Si", 11.77, -8.71, 4.39], ["Ca", 11.55, -6.65, -2.32], ["Ca", 9.85, -7.87, -7.72], ["Ca", 9.8, -5.56, 7.85], ["Ca", 7.53, -6.82, 2.17], ["Ca", 8.76, -5.33, 4.72], ["Ca", 17.43, -10.01, -2.12], ["Ca", 5.99, -3.33, 2.63], ["Ca", 15.37, -6.79, -2.17], ["Ca", 9.63, -3.03, -2.26], ["Ca", 15.81, -13.59, 2.51], ["Ca", 7.12, -4.18, -4.57], ["Ca", 13.53, -10.04, 2.23], ["Ca", 13.51, -5.36, 7.47], ["Ca", 11.62, -6.58, 2.29], ["Ca", 11.65, -1.99, 8.07], ["Ca", 10.13, -3.08, 2.7], ["Ca", 19.0, -6.81, -2.0], ["Ca", 7.69, 0.03, 2.72], ["Ca", 17.25, -3.32, -1.94], ["Ca", 15.25, -4.53, -7.9], ["Ca", 16.78, -4.29, -5.08], ["Ca", 9.99, 3.25, 2.51], ["Ca", 13.39, -3.23, -2.28], ["Ca", 11.77, -4.61, -7.63], ["Ca", 17.44, -10.2, 2.51], ["Ca", 15.35, -6.64, 2.93], ["Ca", 8.76, 1.25, -3.11], ["Ca", 15.45, -2.4, 8.0], ["Ca", 22.73, -6.05, -2.18], ["Ca", 11.84, 0.07, 2.71], ["Ca", 15.27, 1.51, 5.24], ["Ca", 20.35, -3.7, -3.33], ["Ca", 19.28, -0.11, -2.51], ["Ca", 17.42, -1.04, -7.77], ["Ca", 15.49, -0.11, -2.37], ["Ca", 13.55, -1.11, -7.61], ["Ca", 13.59, 3.28, -2.4], ["Ca", 19.31, -6.6, 2.6], ["Ca", 11.85, 6.56, -2.27], ["Ca", 17.15, -3.29, 2.96], ["Ca", 15.69, -0.08, 2.23], ["Ca", 15.87, 1.07, 9.44], ["Ca", 17.38, -0.69, 6.29], ["Ca", 16.3, 4.62, 7.28], ["Ca", 13.76, 3.42, 2.21], ["Ca", 23.1, -0.16, -2.58], ["Ca", 11.59, 6.76, 2.17], ["Ca", 21.36, 3.2, -2.38], ["Ca", 19.56, 2.24, -7.69], ["Ca", 17.49, 3.23, -2.4], ["Ca", 15.43, 1.97, -7.42], ["Ca", 21.25, -3.5, 2.63], ["Ca", 13.2, 10.01, -2.6], ["Ca", 19.64, -0.16, 2.22], ["Ca", 19.72, 4.35, 7.62], ["Ca", 17.54, 3.25, 2.16], ["Ca", 15.71, -13.27, -2.19], ["Ca", 15.51, 6.69, 2.23], ["Ca", 13.56, -10.2, -2.14], ["Ca", 13.7, 10.01, 2.37], ["Ca", 4.45, -0.93, 0.55], ["Ca", 7.7, -6.82, -2.31], ["Ca", 5.21, -3.25, -2.1], ["Ca", 24.98, -0.32, 0.41], ["Ca", 11.92, -8.71, 7.36], ["Ca", 21.42, 3.36, 2.22]]}, "notes_on_the_results": {"doubts": ["In r²SCAN the cells differ so much that the value is over 15% unsure.", "Above about 300 µΩ·cm, localisation and the functionals' too small gaps matter, so the true value may be far higher.", "The methods differ by over 30%.", "In the relaxation up to 24% of a cell's atoms on sites moved by over 0.6 Å, so the lattice has partly rebuilt itself, and the name says only how it began."]}, "run_times": ["relaxations with the learned potential PET-MAD, and not DFT, 4 runs (198 atoms): 43 to 194 s each on 4 vCPUs (AMD EPYC).", "PBEsol relaxation, in VASP, 10 runs (198 atoms): 993 to 7,422 s each on 32 vCPUs (AMD EPYC, Intel Xeon).", "r²SCAN single point with optical matrix elements, in VASP, 6 runs (198 atoms): 2,743 to 4,844 s each on 32 vCPUs (AMD EPYC).", "PBEsol single point with optical matrix elements, in VASP, 6 runs (198 atoms): 995 to 2,703 s each on 32 vCPUs (AMD EPYC, Intel Xeon).", "LDA single point with optical matrix elements, in VASP, 6 runs (198 atoms): 1,051 to 2,622 s each on 32 vCPUs (AMD EPYC, Intel Xeon)."]}